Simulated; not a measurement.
{"formula": "Ni2MnAl", "space_group": "Fm-3m", "property": "surface energy and work function", "of": {"face": "(1 1 1)", "terminations": ["half a plane of Ni, with Al at 0.83 Å beneath it as cut", "half a plane of Ni, with Mn at 0.83 Å beneath it as cut"]}, "method": {"name": "r²SCAN on a slab", "program": "dft", "known_error": "In our r²SCAN tests on four faces of Fe and Ni, work functions were 0.25 to 1.0 eV too low, and Fe's mean surface energy matched measurement; other magnets' are untested."}, "notes": ["The slab was started in the crystal's magnetic order, and no other was tried at the face.", "The surface stress is rough: in our test on one face of a metal, it went from 0.8 to 1.9 N/m with the mesh and the thickness.", "The moments are sizes, for each element's outermost atoms, however deep those lie. Each is within a sphere whose radius is about 0.4 of its atom's shortest bond, so a change in that bond at the face changes the value by that alone.", "The cut leaves half of one plane on each side, and a face that ends in a whole plane can have very different values.", "The cut breaks 20.8 Mn–Al (2.88 Å), 20.8 Ni–Al (2.50 Å), 20.8 Ni–Mn (2.50 Å) and 20.8 Ni–Ni (2.88 Å) bonds per nm², for the two new faces together.", "The slab's two sides differ, so its energy and stress are their means, and any pair of numbers is in the order of the terminations.", "The slab is bare and stoichiometric. A learned potential (PET-OMat) chose its cut and starting positions, from which r²SCAN relaxed it, with its middle held. A reconstruction may have been missed, and no other thickness was tried.", "The remaining notes are on the crystal's structure and ground state.", "r²SCAN can give a metal moments that are too large, or that the real one lacks, and can choose the wrong order."], "values": {"mean_surface_energy_J_per_m2": 2.23, "work_function_eV": [4.26, 4.17], "mean_tensile_surface_stress_averaged_over_directions_N_per_m": 2.2, "outer_atoms_move_out_from_slab_middle_A": [{"Ni": -0.3}, {"Ni": -0.31}], "moment_within_spheres_of_topmost_atoms_μB": [{"Ni": 0.27, "Mn": 3.5}, {"Ni": 0.32, "Mn": 3.93}], "their_moment_within_spheres_in_the_crystal_μB": [{"Ni": 0.61, "Mn": 3.63}, {"Ni": 0.61, "Mn": 3.63}]}, "structure": {"cell": {"a": 5.766}, "sites": [["Ni", "8c", 0.25, 0.25, 0.25], ["Mn", "4a", 0, 0, 0], ["Al", "4b", 0.5, 0.5, 0.5]], "relaxed_in": "r²SCAN", "starting_structure": "a calculated one from the Materials Project", "slab": {"atoms": 32, "thickness_A": 13.3, "surface_cell": {"a": 4.08, "b": 7.06, "gamma": 90.0}}}, "ground_state": {"method": "r²SCAN", "program": "dft", "energy_above_hull_meV_per_atom": 0, "magnetic_order": "ferromagnetic"}, "notes_on_the_results": {"notes": ["Another cut of this face gives 2.17 J/m², as the mean of its two sides.", "Another cut of this face gives 2.32 J/m²."]}, "run_times": {"this_property": ["The learned potential PET-OMat, first guess at the structure, which DFT may not use (4 atoms): 10 s on 4 vCPUs (AMD EPYC).", "The learned potential PET-OMat, screening and relaxations of candidate slabs, 3 runs (at most 96 atoms): from 20 s (1 face) to 52 s (7 faces) on 16 vCPUs (Intel Xeon), summing to 94 s.", "r²SCAN relaxation in a fixed cell, 5 runs (spin-polarised, cell with vacuum): from 17 s (16 atoms, 81 k-points, 4 steps) to 2.1 min (32 atoms, 54 k-points, 5 steps) on 16 vCPUs (AMD EPYC), summing to 4.3 min.", "r²SCAN single point, 6 runs (spin-polarised): from 24 s (16 atoms, 196 k-points, cell with vacuum) to 3.2 min (32 atoms, 112 k-points, cell with vacuum) on 16 vCPUs (AMD EPYC), summing to 7.7 min.", "r²SCAN single point, 3 runs (4 atoms, spin-polarised): from 54 s (3,920 k-points) to 1.8 min (4,480 k-points) on 4 vCPUs (AMD EPYC), summing to 3.7 min.", "Together these used 3.9 vCPU-hours.", "These runs were for 5 cuts of its faces together."]}}